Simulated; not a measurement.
{"formula": "LaZn2PN4", "space_group": "I-42m", "property": "Raman spectrum", "method": {"name": "harmonic modes at Γ, from force constants, Born charges and Raman tensors by perturbation theory in r²SCAN, with Placzek's formula for a powder's areas at 532 nm and 300 K, off resonance", "program": "The DFT code, with our own scripts for the modes, their symmetries and their areas", "known_error": "In our tests on 40 insulators, half of 110 measured Raman lines were met within 1.4%, and nine in ten within 7%; the line of largest area was the one that is measured strongest in 8 of 10 crystals (whose spectra we took from memory), and no efficiency was set against a measured one."}, "notes": ["Strongest means of largest area. Widths aren't calculated, and a narrow line may stand taller.", "Only a few kinds of bond are examined in naming a mode's motion, so it may also stretch others.", "Stability away from Γ wasn't calculated.", "The remaining notes are on the crystal's structure and ground state.", "The gap in r²SCAN is typically 20 to 30% too narrow, by our tests."], "caution": "Some of these results are doubtful; see the notes after them.", "structure": {"cell": {"a": 5.23, "c": 6.98}, "sites": [["La", "2a", 0, 0, 0], ["Zn", "4d", 0, 0.5, 0.25], ["P", "2b", 0, 0, 0.5], ["N", "8i", 0.1849, 0.1849, 0.3655]], "relaxed_in": "r²SCAN", "starting_structure": "a calculated one from the Alexandria database"}, "values": {"lines_allowed_by_symmetry": 14, "strongest_line_cm-1": 445, "strongest_line_percent_of_area": 27, "strongest_line_efficiency_1e-9_per_cm_per_sr": 72, "total_efficiency_1e-9_per_cm_per_sr": 270, "lines": [{"frequency_cm-1": 155, "symmetry": "B1", "area_percent_of_strongest": "<1", "kinetic_energy_and_motion": "Zn 100%"}, {"frequency_cm-1": 158, "symmetry": "B2", "area_percent_of_strongest": 7, "kinetic_energy_and_motion": "La 60%, Zn 31%"}, {"frequency_cm-1": 176, "symmetry": "E", "area_percent_of_strongest": 1, "kinetic_energy_and_motion": "La 55%, Zn 36%"}, {"frequency_cm-1": 207, "symmetry": "E", "area_percent_of_strongest": 20, "kinetic_energy_and_motion": "Zn 98%"}, {"frequency_cm-1": 235, "symmetry": "B2", "area_percent_of_strongest": 20, "kinetic_energy_and_motion": "N 49%, Zn 32%, P 18%; shifts PN₄ groups"}, {"frequency_cm-1": 286, "symmetry": "E", "area_percent_of_strongest": 13, "kinetic_energy_and_motion": "N 60%, P 20%, Zn 15%; shifts PN₄ groups"}, {"frequency_cm-1": 324, "symmetry": "E", "area_percent_of_strongest": 33, "kinetic_energy_and_motion": "N 76%; turns PN₄ groups"}, {"frequency_cm-1": 445, "symmetry": "A1", "area_percent_of_strongest": 100, "kinetic_energy_and_motion": "N 100%; bends PN₄ groups"}, {"frequency_cm-1": 557, "symmetry": "B1", "area_percent_of_strongest": 57, "kinetic_energy_and_motion": "N 100%; bends PN₄ groups"}, {"frequency_cm-1": 580, "symmetry": "B2", "area_percent_of_strongest": 10, "kinetic_energy_and_motion": "N 54%, P 45%; bends PN₄ groups"}, {"frequency_cm-1": 597, "symmetry": "E", "area_percent_of_strongest": 11, "kinetic_energy_and_motion": "N 69%, P 30%; bends PN₄ groups"}, {"frequency_cm-1": 843, "symmetry": "B2", "area_percent_of_strongest": 15, "kinetic_energy_and_motion": "N 75%, P 25%; stretches P–N antisymmetrically"}, {"frequency_cm-1": 860, "symmetry": "E", "area_percent_of_strongest": 51, "kinetic_energy_and_motion": "N 72%, P 28%; stretches P–N antisymmetrically"}, {"frequency_cm-1": 865, "symmetry": "A1", "area_percent_of_strongest": 36, "kinetic_energy_and_motion": "N 100%; stretches P–N symmetrically"}], "optical_modes_by_where_symmetry_allows_them": {"Raman": "2A1 + 2B1", "Raman and infrared": "4B2 + 6E", "neither Raman nor infrared": "A2"}, "mean_electronic_permittivity": 6.28}, "ground_state": {"method": "r²SCAN", "program": "dft", "energy_above_hull_meV_per_atom": 0, "magnetic_order": "none"}, "notes_on_the_results": {"notes": ["In the vibration at 445 cm⁻¹, with the largest move of an atom taken as 0.1 Å, the first-order changes of length include +0.02 Å for Zn–N (2.07 Å long) and −0.08 to +0.10 Å for La–N (2.51 to 2.89 Å long, and changing most at 2.89).", "With a least direct gap of only 2.80 eV in r²SCAN, the Raman strengths are rough, and in our test a gap of 1.2 eV gave ZnO the wrong strongest line. They grow fast as a gap narrows, so any error in the gap shows in them, and a laser of 2.33 eV that is near the real gap, or above it, gives other strengths, by resonance.", "Polar modes are given at their transverse frequencies, with only the Raman area that is scattered within about 15 cm⁻¹ of those. Their longitudinal and oblique waves scatter at other frequencies, up to 954 cm⁻¹, and are left out of the lines, the total and the shares."]}, "run_times": {"this_property": ["r²SCAN DFPT Γ-point phonons, permittivity and Born charges with their ground state (8 atoms, 144 k-points, further k-points of its own for the field's response): 13 s on 16 vCPUs (AMD EPYC).", "r²SCAN DFPT Raman tensors and χ⁽²⁾ with their ground state (8 atoms, 5×5×5 k-mesh, further k-points of its own for the field's response): 25 s on 16 vCPUs (AMD EPYC).", "Together these used 10 vCPU-minutes."]}}